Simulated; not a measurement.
{"material": "amorphous SiO₂/largely crystalline HfO₂ with an oxide layer of Ag, at 10.9×10¹⁴ cations/cm²", "family": "thinner and thicker dipole layers between amorphous silica and largely crystalline hafnia", "design": {"dopant": "Ag", "codopant": null, "share": 50, "cations": 12}, "added_cations_1e14_per_cm2": {"Ag": 10.88}, "method": "Learned potentials made this structure. NEP89 quenched the two films, and PET-MAD relaxed them, and then, with every mass set to 25 u, melted the middle of the stack at 5000 K, held it at 3200 K for 4.5 ps, cooled it to 1400 K in 9 ps and then to 100 K, and relaxed it. r²SCAN at 500 eV (PAW, Γ point, dipole correction) then relaxed it for up to 12 steps, towards 0.12 eV/Å. Atoms tagged 0 stayed where the potentials put them, and those tagged 2 moved as one body. The undoped stacks' and crystalline oxides' values were calculated beforehand in the DFT code, with the same PAW files. A threshold shift is the vacuum step of a blank, which is the same stack with a layer of HfO₂, less this stack's. The blank's layer has as many cations as this one. What HSE06 adds to the blank is taken from a blank with eight. No cell was tested for whether bonds still join the silica to the hafnia.", "check_against_measurements": "At this dose the method failed its check. With La, Al and Y, mean shifts from the blank were 0.37 V off, where predicting no shift gives 0.29, though the three came out in the measured order. From the stack with no layer, which wasn't the check's zero, they were 0.20 V off. The measured values were interpolated or scaled from other doses, and the other elements and quantities are unchecked at this one. No measured shift was compared for Ag.", "limits": "There is no silicon channel, gate metal or fixed charge, and the layer was put at the interface by hand. The potentials have no explicit long-range electrostatics. PET-MAD's energies favour large dipoles more than r²SCAN's do, so it probably exaggerates differences between layers. The slab's free faces can set its gap. The melt's height is fixed by an assumed volume for each oxide, which the added thickness mostly repeats.", "note": "This is one small glass. Its step scatters from glass to glass by 0.6 to 1.2 V, depending on the layer, so only the mean of many is a prediction. A state's shares are as the DFT code divides it among the atoms, and another division would give other shares.", "zero_of_the_shifts": "The blank only adds HfO₂ to HfO₂, which should shift nothing, yet its vacuum step lies 0.41 ± 0.05 V from that of the stack with no layer, for an unknown cause. So the zero of these shifts is unsure by about that much, and those from the blank were mostly more negative than the measured ones.", "threshold_shift_of_all_cells_V": {"mean": -1.134, "standard_error": 0.082, "cells": 111, "mean_from_the_stack_with_no_layer": -0.73}, "r2SCAN": {"vacuum_step_hafnia_less_silica_eV": -0.404, "slab_gap_eV": 1.277, "highest_filled_state_shares": {"O": 0.4, "Si": 0.01, "Hf": 0.01, "Ag": 0.57}, "lowest_empty_state_shares": {"O": 0.36, "Si": 0.03, "Hf": 0.0, "Ag": 0.61}, "threshold_shift_V": -1.269, "largest_force_left_eV_per_angstrom": 0.074, "dopants": {"Ag": {"effective_coordination_number": 2.4, "oxygen_bond_angstrom": 2.222, "share_of_its_oxygens_on_Si": 0.67, "share_of_its_oxygens_on_Hf": 0.5}}, "Si_O_Si_bridges": 41, "oxygens_on_one_Si": 14, "O_O_bonds": 0}, "structure_from_the_learned_potentials": {"cell_angstrom": [10.5, 10.5, 30.0], "elements": "O O O O O Si Si O Si Si Si Si O O O O O O Si O O O Si O Si Si O Si Si O O O O O O Si O O O O Si O O O O Si Si Si O O O Si Si Si O O O O O O O Si O O O Si O O Si Si O O Hf O O O Hf Hf O O O O Hf O O Hf O O Hf O Hf O O O Hf O O O O O Hf Hf O O O O O O O Hf O O O O O O O Hf Hf Hf Hf O O O O O Hf O O Hf Hf O O Hf Hf O O Hf Hf O Hf Hf O O Ag Ag O O Ag Ag Ag Ag Ag Ag Ag Ag O O O Ag Ag O", "tags": "000111011101001011000011101100111010001100010100101011000010011110001111122112112121112111222211122221122222211211121122211122222212112112111221111111111111111111", "positions_angstrom": [[0.65, 7.372, 8.853], [7.923, 1.244, 9.082], [8.606, 9.774, 6.069], [0.306, 0.523, 18.371], [2.95, 10.339, 11.189], [7.828, 6.828, 10.237], [7.054, 9.508, 6.511], [6.572, 7.314, 11.128], [7.857, 2.851, 9.425], [1.117, 3.059, 11.792], [3.577, 5.791, 7.444], [4.13, 10.375, 17.819], [9.646, 9.429, 8.376], [1.666, 3.479, 5.517], [8.96, 7.979, 10.365], [0.365, 2.667, 7.615], [7.364, 5.652, 15.649], [2.57, 7.842, 17.246], [6.63, 6.561, 7.247], [2.725, 1.775, 7.138], [2.504, 6.864, 6.845], [7.392, 6.573, 8.691], [10.481, 10.24, 16.974], [9.484, 0.504, 15.984], [3.86, 3.818, 12.593], [6.426, 0.661, 8.819], [5.491, 0.799, 10.154], [8.903, 4.286, 11.805], [10.016, 9.482, 6.808], [9.395, 3.806, 5.744], [8.724, 3.032, 10.775], [8.616, 5.529, 10.817], [4.626, 9.107, 18.681], [0.58, 0.2, 6.625], [4.796, 2.589, 12.016], [1.262, 1.297, 7.628], [8.175, 3.65, 8.057], [7.003, 2.709, 5.818], [6.348, 3.252, 9.92], [3.69, 4.889, 11.342], [0.353, 3.848, 6.468], [1.536, 0.612, 9.057], [5.041, 6.431, 7.535], [3.792, 2.958, 9.615], [3.737, 4.37, 6.698], [2.567, 8.937, 16.081], [5.783, 1.675, 6.127], [3.136, 2.977, 6.133], [4.57, 4.598, 13.78], [4.432, 2.27, 5.4], [0.854, 1.487, 11.486], [7.929, 3.869, 6.47], [2.961, 4.317, 9.996], [1.504, 0.236, 10.624], [6.676, 9.743, 8.084], [6.801, 7.912, 6.342], [5.627, 1.62, 7.761], [6.175, 0.134, 5.685], [8.001, 4.561, 13.145], [0.434, 5.36, 7.085], [0.163, 8.031, 6.392], [10.244, 8.534, 9.577], [0.525, 9.418, 10.688], [2.36, 3.21, 12.852], [2.669, 8.15, 14.649], [0.928, 6.899, 7.298], [2.892, 5.455, 8.875], [7.207, 5.324, 6.36], [5.074, 2.39, 10.437], [8.489, 5.505, 14.448], [1.475, 3.83, 10.398], [10.373, 3.898, 12.422], [9.998, 2.317, 19.206], [1.468, 0.047, 22.587], [10.212, 8.152, 24.597], [6.744, 6.034, 20.879], [10.276, 7.552, 18.914], [3.216, 1.463, 23.071], [3.91, 9.941, 16.276], [10.224, 0.913, 20.912], [6.717, 0.093, 24.542], [8.108, 3.689, 19.255], [10.214, 6.712, 23.074], [8.9, 6.01, 18.476], [5.343, 3.535, 19.486], [8.58, 5.291, 20.455], [4.964, 7.826, 22.784], [1.441, 6.145, 19.009], [1.634, 0.13, 20.264], [2.82, 0.537, 18.501], [4.965, 9.3, 24.172], [8.476, 5.298, 22.588], [3.215, 0.094, 24.544], [8.462, 7.824, 22.786], [3.431, 2.579, 19.141], [3.369, 1.253, 20.912], [1.349, 9.978, 16.09], [6.711, 8.152, 24.6], [4.964, 2.578, 22.78], [6.716, 5.342, 24.543], [4.965, 4.049, 24.171], [1.367, 4.824, 20.548], [9.94, 8.685, 17.245], [10.218, 5.343, 24.547], [3.215, 5.344, 24.545], [3.216, 8.154, 24.598], [8.476, 0.046, 22.588], [1.467, 5.296, 22.588], [10.217, 0.092, 24.545], [8.532, 4.439, 17.138], [10.092, 3.865, 20.68], [8.465, 2.575, 22.785], [3.258, 9.23, 20.775], [9.094, 8.638, 19.954], [4.562, 6.352, 18.768], [1.464, 7.825, 22.787], [3.216, 4.057, 20.57], [3.071, 7.735, 19.334], [3.213, 6.714, 23.073], [6.712, 6.713, 23.074], [1.465, 9.299, 24.173], [9.073, 6.897, 13.886], [10.118, 3.374, 17.545], [9.571, 4.641, 15.32], [4.97, 0.05, 22.587], [10.217, 2.902, 24.595], [8.465, 9.298, 24.173], [6.713, 2.904, 24.596], [1.468, 2.575, 22.784], [1.467, 4.048, 24.172], [8.256, 10.247, 20.552], [3.217, 2.903, 24.597], [6.596, 9.155, 20.743], [4.882, 5.288, 20.418], [6.714, 1.465, 23.072], [10.228, 6.428, 20.906], [3.297, 3.417, 17.416], [8.468, 4.048, 24.172], [5.013, 10.227, 20.564], [6.57, 1.277, 20.847], [6.751, 2.262, 18.829], [10.216, 1.462, 23.071], [4.966, 5.299, 22.586], [3.232, 6.522, 20.979], [2.676, 9.252, 12.903], [9.924, 2.435, 15.167], [6.844, 9.78, 14.511], [8.321, 1.001, 18.944], [8.215, 8.724, 15.793], [0.575, 7.472, 14.273], [4.224, 3.917, 15.695], [5.033, 8.72, 14.334], [7.445, 8.51, 12.886], [5.698, 6.145, 16.967], [2.44, 5.468, 17.029], [5.057, 9.155, 11.428], [5.181, 1.028, 18.318], [1.27, 8.788, 19.493], [1.461, 2.64, 19.595], [5.675, 6.22, 12.809], [7.153, 1.112, 15.654], [7.14, 2.949, 16.953]]}, "structure_after_r2SCAN": {"cell_angstrom": [10.5, 10.5, 30.0], "elements": "O O O O O Si Si O Si Si Si Si O O O O O O Si O O O Si O Si Si O Si Si O O O O O O Si O O O O Si O O O O Si Si Si O O O Si Si Si O O O O O O O Si O O O Si O O Si Si O O Hf O O O Hf Hf O O O O Hf O O Hf O O Hf O Hf O O O Hf O O O O O Hf Hf O O O O O O O Hf O O O O O O O Hf Hf Hf Hf O O O O O Hf O O Hf Hf O O Hf Hf O O Hf Hf O Hf Hf O O Ag Ag O O Ag Ag Ag Ag Ag Ag Ag Ag O O O Ag Ag O", "tags": "000111011101001011000011101100111010001100010100101011000010011110001111122112112121112111222211122221122222211211121122211122222212112112111221111111111111111111", "positions_angstrom": [[0.65, 7.372, 8.853], [7.923, 1.244, 9.082], [8.606, 9.774, 6.069], [0.071, 0.012, 18.355], [2.895, 10.341, 11.25], [7.805, 6.814, 10.247], [7.054, 9.508, 6.511], [6.533, 7.285, 11.11], [7.868, 2.844, 9.42], [1.085, 3.06, 11.769], [3.577, 5.791, 7.444], [3.858, 9.866, 17.772], [9.646, 9.429, 8.376], [1.666, 3.479, 5.517], [8.956, 7.946, 10.36], [0.365, 2.667, 7.615], [7.166, 5.234, 15.632], [2.417, 7.221, 17.091], [6.63, 6.561, 7.247], [2.725, 1.775, 7.138], [2.504, 6.864, 6.845], [7.392, 6.573, 8.691], [10.213, 9.704, 16.973], [9.253, -0.02, 15.957], [3.826, 3.775, 12.613], [6.426, 0.661, 8.819], [5.484, 0.792, 10.146], [8.878, 4.239, 11.786], [10.016, 9.482, 6.808], [9.395, 3.806, 5.744], [8.793, 3.019, 10.715], [8.556, 5.509, 10.848], [4.342, 8.57, 18.596], [0.58, 0.2, 6.625], [4.774, 2.565, 12.013], [1.262, 1.297, 7.628], [8.175, 3.65, 8.057], [7.003, 2.709, 5.818], [6.374, 3.238, 9.954], [3.673, 4.867, 11.366], [0.353, 3.848, 6.468], [1.536, 0.612, 9.057], [5.041, 6.431, 7.535], [3.824, 2.976, 9.595], [3.737, 4.37, 6.698], [2.335, 8.4, 16.014], [5.783, 1.675, 6.127], [3.136, 2.977, 6.133], [4.511, 4.507, 13.838], [4.432, 2.27, 5.4], [0.791, 1.491, 11.461], [7.929, 3.869, 6.47], [2.968, 4.311, 10.002], [1.472, 0.241, 10.632], [6.676, 9.743, 8.084], [6.801, 7.912, 6.342], [5.627, 1.62, 7.761], [6.175, 0.134, 5.685], [7.891, 4.312, 13.08], [0.434, 5.36, 7.085], [0.163, 8.031, 6.392], [10.228, 8.524, 9.579], [0.506, 9.414, 10.68], [2.325, 3.168, 12.826], [2.47, 7.786, 14.499], [0.928, 6.899, 7.298], [2.892, 5.455, 8.875], [7.207, 5.324, 6.36], [5.08, 2.383, 10.444], [8.333, 5.154, 14.468], [1.481, 3.809, 10.372], [10.368, 3.944, 12.388], [9.759, 1.821, 19.161], [1.212, -0.535, 22.531], [9.956, 7.57, 24.541], [6.495, 5.479, 20.843], [10.029, 7.001, 18.914], [2.959, 0.881, 23.015], [3.626, 9.462, 16.226], [10.013, 0.422, 20.856], [6.461, -0.488, 24.486], [7.858, 3.149, 19.217], [9.957, 6.13, 23.018], [8.629, 5.499, 18.456], [5.098, 2.988, 19.469], [8.328, 4.722, 20.424], [4.708, 7.244, 22.728], [1.201, 5.611, 18.923], [1.383, -0.51, 20.23], [2.561, 0.025, 18.478], [4.709, 8.718, 24.116], [8.22, 4.716, 22.532], [2.959, -0.488, 24.488], [8.206, 7.242, 22.73], [3.175, 2.067, 19.085], [3.05, 0.7, 20.845], [1.069, 9.37, 16.102], [6.455, 7.57, 24.544], [4.708, 1.996, 22.724], [6.46, 4.761, 24.487], [4.709, 3.467, 24.115], [1.139, 4.276, 20.468], [9.613, 8.182, 17.294], [9.962, 4.761, 24.491], [2.959, 4.762, 24.489], [2.96, 7.572, 24.542], [8.22, -0.536, 22.532], [1.211, 4.714, 22.532], [9.961, -0.49, 24.489], [8.247, 3.966, 17.095], [9.84, 3.315, 20.667], [8.209, 1.993, 22.729], [3.017, 8.644, 20.713], [9.015, 8.171, 20.05], [4.356, 5.797, 18.718], [1.208, 7.243, 22.731], [2.988, 3.494, 20.57], [2.849, 7.149, 19.234], [2.957, 6.132, 23.017], [6.456, 6.132, 23.018], [1.209, 8.717, 24.117], [8.872, 6.588, 13.985], [9.776, 2.812, 17.448], [9.364, 4.208, 15.308], [4.714, -0.531, 22.531], [9.961, 2.32, 24.539], [8.209, 8.716, 24.117], [6.457, 2.322, 24.54], [1.212, 1.993, 22.728], [1.211, 3.466, 24.116], [8.014, 9.731, 20.489], [2.961, 2.321, 24.541], [6.363, 8.62, 20.567], [4.636, 4.731, 20.385], [6.458, 0.883, 23.016], [9.979, 5.868, 20.842], [3.214, 2.809, 17.305], [8.212, 3.466, 24.116], [4.761, 9.679, 20.495], [6.311, 0.729, 20.8], [6.49, 1.736, 18.773], [9.96, 0.88, 23.015], [4.71, 4.717, 22.53], [2.969, 5.96, 20.906], [2.516, 9.102, 12.876], [9.736, 1.946, 15.202], [6.592, 9.341, 14.675], [8.074, 0.487, 18.885], [7.816, 8.152, 15.988], [0.4, 7.088, 14.174], [4.265, 3.534, 15.696], [4.786, 8.31, 14.317], [7.228, 8.378, 12.932], [5.56, 5.838, 16.97], [2.217, 4.808, 16.973], [4.928, 9.111, 11.461], [4.944, 0.474, 18.29], [1.085, 8.23, 19.309], [1.204, 2.384, 19.36], [5.704, 6.062, 12.838], [6.994, 0.712, 15.666], [6.812, 2.522, 16.914]]}, "run_times": ["melt and quench of 2 cells with the learned potential PET-MAD, 64 runs (162 atoms): 2,714 to 6,648 s each on 4 vCPUs (AMD EPYC, Intel Xeon).", "r²SCAN relaxation, 126 runs (162 atoms): 126 to 1,139 s each on 16 vCPUs (AMD EPYC, Intel Xeon).", "HSE06 single point, 3 runs (162 atoms): 479 to 527 s each on 16 vCPUs (AMD EPYC)."]}